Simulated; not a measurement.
{"formula": "Zr6CuO", "space_group": "P-1", "property": "orbital make-up of the electronic states", "method": {"name": "r²SCAN, with Löwdin's projections of the states", "program": "our DFT code", "known_error": "In our tests on 61 crystals, our DFT code and VASP agreed within 0.05 eV on a centre and 1 point on a share nine times in ten, but another choice of orbitals often changes a share by 10 to 60% of itself, and typically moves a centre by 0.1 eV, or by 0.3 for an early metal's d and 0.7 for a metal's p."}, "notes": ["Our DFT code projects the states on free atoms' orbitals, made orthogonal by Löwdin's method, and our own script averages over energy, so counts and shares are approximate.", "A shell's centre is the mean energy of the middle 80% of its filled states, over all its element's atoms, and its marks are the means around their 10% and 90% points. Its count includes its share of the bonds, so a formally empty shell has one too.", "What a shell has below the lowest energy that is counted, as in the 2s bands of N, O and F, is left out, so its count can be short.", "Energies are from the Fermi level, and states are counted down to −12 eV. A shell may have gaps between its marks, so its centre is a mean and needn't be a level. Weight in a distant band can pull a mark far out, and the centre too.", "Densities of states are of both spins, and are converged to about 5%, except beside narrow peaks and in dips. Those at the Fermi level are averaged over about 0.1 eV, so beside a steep edge they take in its tail.", "The rest of the states lies in shells that aren't named, such as most elements' outer s, or in no orbital, as between the atoms. Most metals' empty p shells aren't projected on, so their neighbours' counts and shares take in part of that weight.", "The remaining notes are on the crystal's structure and ground state.", "r²SCAN binds monovalent Cu in oxides too weakly against divalent Cu and the metal, by about 0.1 eV for each Cu atom in our test against measurement. So it makes Cu₂O unstable against CuO and Cu, though the real one is stable."], "structure": {"cell": {"a": 5.058, "b": 5.721, "c": 5.876, "alpha": 81.24, "beta": 66.45, "gamma": 89.15}, "sites": [["Zr", "2i", 0.0965, 0.6347, 0.7589], ["Zr", "2i", 0.2557, 0.1723, 0.4952], ["Zr", "2i", 0.4287, 0.7174, 0.1498], ["Cu", "1a", 0, 0, 0], ["O", "1h", 0.5, 0.5, 0.5]], "relaxed_in": "r²SCAN", "starting_structure": "a calculated one from the Alexandria database"}, "values": {"filled_shells": {"Zr 4d": {"electrons_per_atom": 3.0, "centre_eV": -1.56, "lower_mark_eV": -4.3, "upper_mark_eV": -0.3}, "Cu 3d": {"electrons_per_atom": 9.6, "centre_eV": -3.39, "lower_mark_eV": -3.6, "upper_mark_eV": -2.5}, "O 2p": {"electrons_per_atom": 4.8, "centre_eV": -6.96, "lower_mark_eV": -7.1, "upper_mark_eV": -5.5}}, "states_at_the_fermi_level_per_eV_per_atom": 0.77, "mean_states_per_eV_per_atom_in_ranges_from_the_fermi_level": {"−1.5 to 0 eV": 0.96, "−0.3 to 0 eV": 0.88, "0 to 0.3 eV": 0.65, "0 to 1.5 eV": 0.86}, "shares_at_the_fermi_level_percent": {"Zr 4d": 81, "Cu 3d": 3, "O 2p": 1, "the rest": 16}, "states_at_the_fermi_level_per_eV_per_atom_of_its_element": {"Zr 4d": 0.83, "Cu 3d": 0.18, "O 2p": 0.039}}, "ground_state": {"method": "r²SCAN", "program": "our DFT code", "energy_above_hull_meV_per_atom": 90, "magnetic_order": "none"}, "notes_on_the_results": {"notes": ["Within 1.5 eV of the Fermi level the density of states, per eV and atom and averaged over about 0.1 eV, is highest (1.18) at +1.30 eV. Within 1.5 eV of the Fermi level it is lowest (0.62) at +0.30 eV."]}, "run_times": {"this_property": ["Our DFT code, r²SCAN single point with density of states (8 atoms, 392 k-points, 2,184-point k-mesh for the density of states): 49 s on 16 vCPUs (AMD EPYC)."]}}